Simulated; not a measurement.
{"formula": "BaMg2F7", "space_group": "Cmmm", "property": "refractive index and optical absorption", "method": {"name": "r²SCAN by independent particles, moved to HSE06's gap, without excitons, local fields, phonons or spin–orbit coupling", "program": "dft", "known_error": "We have no test on magnets, and in our tests on 54 other crystals with direct gaps over 1.2 eV, it missed the refractive index measured below the gap by 3% on average."}, "notes": ["The onsets share the error of HSE06's gap. We have no test on such magnets, and in our tests on 44 magnetic insulators of 3d metals HSE06 missed the measured gap by 0.7 eV on average.", "The remaining notes are on the crystal's structure and ground state.", "Where the moments lie on non-metals, the gap in r²SCAN can be far narrower than a hybrid functional's.", "r²SCAN can choose the wrong magnetic order, or give one to a crystal that really has none."], "caution": "Some of these results are doubtful; see the notes after them.", "structure": {"cell": {"a": 6.335, "b": 10.525, "c": 3.897}, "sites": [["Ba", "2a", 0, 0, 0], ["Mg", "4j", 0, 0.2946, 0.5], ["F", "2c", 0.5, 0, 0.5], ["F", "4i", 0, 0.2791, 0], ["F", "8q", 0.2023, 0.1337, 0.5]], "relaxed_in": "r²SCAN", "starting_structure": "a calculated one from the Alexandria database"}, "values": {"refractive_index_at_long_wavelengths": 1.81, "electronic_permittivity": 3.27, "refractive_index_at_589_nm": 2.13, "refractive_index_at_589_nm_by_polarisation": {"along a": 2.13, "along b": 2.81, "along c": 1.19}, "birefringence_at_long_wavelengths": 0.509, "birefringence_at_589_nm": 1.632, "abbe_number": null, "onset_of_direct_absorption_at_1_per_μm_eV": 1.85, "onset_above_band_gap_eV": 0.02, "onset_of_direct_absorption_at_10_per_μm_eV": 1.93, "direct_absorption_at_589_nm_per_μm": 15, "efficiency_of_an_ideal_solar_cell_0.5_μm_thick_by_direct_absorption_percent": 25.7}, "ground_state": {"method": "r²SCAN", "program": "dft", "energy_above_hull_meV_per_atom": 97, "magnetic_order": "antiferromagnetic"}, "notes_on_the_results": {"notes": ["Every transition is moved up by 1.31 eV, which makes the least direct gap 1.85 eV, as in HSE06. That is also its band gap, to within 0.02 eV.", "The transition across r²SCAN's least direct gap is weak: its Kane energy 2|p|²/m is 0.03 eV, as a mean over polarisations (0.00 along a, 0.09 along b and 0.00 along c). No transition at that point up to 3.0 eV higher has a mean Kane energy of 1 eV. But absorption is strong just above that gap, so the transition across the least direct gap doesn't describe the edge.", "The polarisations' onsets lie close together: their spread, from where one reaches 1 per μm to where all do, is 0.04 eV.", "Up to 9 eV, the mean ε₂, smoothed by 0.1 eV, has peaks of 4.5 at 2.1 eV and 3.4 at 2.8 eV.", "Light of 589 nm lies above the direct gap, so the index there is the real part of a complex one, which we haven't tested and which can change fast with the wavelength. The mean index doesn't rise from 656 nm to 486, where it is 2.80 and 1.68, so it has no Abbe number.", "Sunlight (AM1.5G) offers 18.6 mA/cm² above the band gap of 1.84 eV, of which a film 500 nm thick on a mirror, with no reflection at its front, absorbs 18.1. With only the radiative loss of a perfect absorber with that gap, a film's efficiency would be 25.7%. That is as uncertain as the absorption near the edge.", "The shift exceeds the gap that it corrects, so the strength of the absorption near the edge is uncertain. Where that absorption is strong, the index is uncertain too, even at long wavelengths. In a magnet one shift for all transitions is crude, and those within an ion's own shell, which colour many such crystals, are missing.", "The order of its spins splits polarisations that the given structure makes alike, so the spread of the onsets is unsure, and the birefringence may owe something to that order."]}, "run_times": {"this_property": ["HSE06 single point with band energies (20 atoms, 30 k-points, bands at 6 k-points, spin-polarised): 39 s on 16 vCPUs (AMD EPYC).", "r²SCAN single point with independent-particle optics (20 atoms, 150 k-points, 147 bands, k·p interpolation between the k-points, spin-polarised): 61 s on 16 vCPUs (AMD EPYC).", "r²SCAN single point with independent-particle optics (20 atoms, 150 k-points, 1 k-point for the optics, 36 empty bands, spin-polarised): 28 s on 16 vCPUs (AMD EPYC).", "Together these used 34 vCPU-minutes."]}}